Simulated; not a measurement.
{"formula": "Sr6SeS5", "space_group": "C2/m", "property": "point defect", "of": {"defect": "Fe on Sr's site", "site": ["Sr", "8j", 0.2464, 0.3306, 0.7477]}, "method": {"name": "HSE06 supercell at one k-point, with the atoms held where r²SCAN+rVV10 left them after a search in PBEsol, and corrected for its size", "program": "VASP 6.6.1, with our DFT code for the band gap and the permittivities, and pydefect 0.10.1 for the correction", "known_error": "Twelve levels of V to Ni in five semiconductors, none an oxide or halide, lay 0.2 eV too near the valence band on average and up to 0.75."}, "notes": ["VASP then ran HSE06 on five of the defect's structures and on the perfect cell, with the atoms held. Those are the states that were stable in r²SCAN or might become so, with any other spin that lay lowest in PBEsol but that neither of the two could hold, and the hybrid hasn't tested any other charge. The valence-band top is the perfect cell's highest level, moved by r²SCAN's step from its k-point to the true top, and the gap of 3.4 eV is HSE06's by our DFT code.", "An electron that might trap itself beside it wasn't sought. Only the nearest neighbours are listed, so longer bonds may be left out.", "The remaining notes are on the crystal's structure and ground state.", "The gap in r²SCAN+rVV10 is typically 20 to 30% too narrow, by our tests."], "caution": "Some of these results are doubtful; see the notes after them.", "values": {"host_band_gap_eV": 3.35, "stable_charges": [3, 1, 0, -1], "transition_levels": [{"charges": "+3/+1", "above_valence_band_eV": 0.06, "below_conduction_band_eV": 3.3}, {"charges": "+1/0", "above_valence_band_eV": 0.77, "below_conduction_band_eV": 2.59}, {"charges": "0/-1", "above_valence_band_eV": 3.08, "below_conduction_band_eV": 0.28}]}, "structure": {"cell": {"a": 7.416, "b": 12.844, "c": 7.414, "beta": 109.48}, "sites": [["Sr", "4i", 0.2543, 0, 0.7466], ["Sr", "8j", 0.2464, 0.3306, 0.7477], ["Se", "2a", 0, 0, 0], ["S", "2d", 0, 0.5, 0.5], ["S", "4g", 0, 0.3333, 0], ["S", "4h", 0, 0.1659, 0.5]], "relaxed_in": "r²SCAN+rVV10", "starting_structure": "a calculated one from the Alexandria database"}, "ground_state": {"method": "r²SCAN+rVV10", "program": "our DFT code", "energy_above_hull_meV_per_atom": 4, "magnetic_order": "none"}, "notes_on_the_results": {"notes": ["Charges from +4 to −2 were calculated, in a supercell of 48 atoms whose images lie 11.3 Å apart. There, at one mean-value k-point, away from Γ, VASP relaxed 45 defect structures with PBEsol, and then, with r²SCAN+rVV10, the best at each charge that the defect held. A relaxation stops, often at its first step in the second functional, once it is predicted to gain under 4 meV more in the first or 8 meV in the second, and that gain is counted. One that runs out of steps may have up to 50 meV left. The size correction (after Kumagai and Oba) uses a static permittivity of 10.3. Of two sites it is on the one that is lowest at a charge of 0, by 0.03 eV in PBEsol. Its other charges were started only there, and on another site its levels may differ.", "As the Fermi level rises through the gap, the defect's charge goes from +3 to +1, then 0, then −1. (+3/+1) lies 0.06 eV above the valence-band top and 3.30 eV below the conduction-band bottom. It takes more than one electron at once (negative U), and there the charge +2 lies 0.38 eV higher. (+1/0) lies 0.77 eV above the valence-band top and 2.59 eV below the conduction-band bottom. (0/−1) lies 3.08 eV above the valence-band top and 0.28 eV below the conduction-band bottom.", "Counting from the valence-band top, the study from r²SCAN+rVV10's energies, in the same gap, has (+1/0) at 1.22 eV; (0/−1) at 2.77 eV.", "At a charge of 0, with four unpaired electrons and 97% of the atoms' spin on one Fe, it has 3 S at 2.46 to 2.52 Å and 1 Se at 2.87 Å, where Sr had 5 S at 2.99 to 3.04 Å and 1 Se at 3.07 Å (of which 2 S are now 3.69 Å away), and lies 0.7 Å off the site. At a charge of −1, with three unpaired electrons and 99% of the atoms' spin on one Fe, it has 3 S at 2.38 to 2.41 Å, where Sr had 5 S at 2.99 to 3.04 Å and 1 Se at 3.07 Å (of which 1 Se is now 3.89 Å away and 2 S are now 4.04 Å away), and lies 1.2 Å off the site. At a charge of +1, with five unpaired electrons and 88% of the atoms' spin on one Fe, it has 3 S at 2.34 to 2.37 Å and 1 Se at 2.57 Å, where Sr had 5 S at 2.99 to 3.04 Å and 1 Se at 3.07 Å (of which 2 S are now 3.76 Å away), and lies 0.7 Å off the site, and one S atom has moved 0.7 Å towards the defect's site. At a charge of +3, with five unpaired electrons and 87% of the atoms' spin on one Fe, it has 4 S at 2.32 to 2.49 Å and 1 Se at 2.76 Å, where Sr had 5 S at 2.99 to 3.04 Å and 1 Se at 3.07 Å (of which 1 S is now 3.86 Å away), and lies 0.8 Å off the site, and one S atom has moved 1.3 Å towards the defect's site, and one S and one Se have formed a bond of 2.27 Å.", "Where Fe has a partly filled d or f shell, its levels are less sure, since its structures and spins come from semilocal functionals, and a hybrid too can misplace such a shell. That near the valence-band top, and at so high a charge, (+3/+1) may not lie in the gap at all, given the error of the correction for the cell's size.", "HSE06 often makes so wide a gap too narrow, by a few tenths of an eV or, in the widest, by over 2 eV, so levels may lie further from one edge or both than is given, and one just inside the true gap may be missed."]}, "run_times": {"this_property": ["Our DFT code, r²SCAN single point, 2 runs (12 atoms): 9 s (3×3×3 k-mesh) and 21 s (5×5×5 k-mesh) on 4 vCPUs (AMD EPYC).", "Our DFT code, r²SCAN single point with band energies (12 atoms, 3×3×3 k-mesh, bands at 77 k-points): 9 s on 16 vCPUs (AMD EPYC).", "Our DFT code, r²SCAN single point with band energies, 2 runs (12 atoms, 3×3×3 k-mesh): 11 s (bands at 17 k-points) and 13 s (bands at 18 k-points) on 4 vCPUs (AMD EPYC).", "Our DFT code, HSE06 single point with band energies, 2 runs (12 atoms, 3×3×3 k-mesh): 45 s (bands at 3 k-points) and 54 s (bands at 1 k-point) on 16 vCPUs (AMD EPYC).", "Our DFT code, r²SCAN single point with band energies (12 atoms, 4×4×4 k-mesh, bands at 4 k-points): 11 s on 4 vCPUs (AMD EPYC).", "Our DFT code, r²SCAN DFPT Γ-point phonons, permittivity and Born charges with their ground state (12 atoms, 3×3×3 k-mesh, further k-points of its own for the field's response): 36 s on 16 vCPUs (AMD EPYC).", "pydefect, finite-size charge corrections, 48 runs: 2 to 3 s each on 4 vCPUs, summing to 97 s.", "Its runs, timed or not, include those on the perfect crystal, and the semilocal search for the defect's structures."]}}